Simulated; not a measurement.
{"formula": "Ba3Sn2O7", "space_group": "I4/mmm", "property": "doping limits", "method": {"name": "r²SCAN supercells of the charged native defects, at one k-point, corrected for their size, and set against HSE06's band edges", "program": "VASP 6.6.1, with our DFT code for the band edges and the permittivity, and pydefect 0.10.1 for the correction", "known_error": "Where two crystals' limits differed by 0.75 eV or more, the one with the lower value had reached the higher measured carrier density in 26 of 26 p-type pairs, mostly against three oxides, and 36 of 47 n-type ones, and in wide gaps the limits can be too hopeful by 0.7 eV or more."}, "notes": ["The limits are from vacancies of Ba, Sn and O; interstitial Ba, Sn and O; the antisites O on Ba, O on Sn, Ba on O, Sn on O, Sn on Ba and Ba on Sn. Net charges are in brackets, with any spin. With its electrons paired, each is taken at its usual charges, or, if it has none, at growing charges of both signs, up to one that is too great for it, and beyond 4 only as far as its ions' full charges lead. Unpaired electrons are tried where one of those states has a level for them. A listed state needn't be the defect's stable one anywhere in the gap, and at a high charge may include carriers that the host traps beside it. The supercell has 108 atoms, and its images lie 12.4 Å apart. There, at one mean-value k-point, away from Γ, VASP relaxed 105 defect structures with PBEsol, and then, with r²SCAN, each defect's best at each charge that it held. A relaxation stops, often at its first step in the second functional, once it is predicted to gain under 4 meV more in the first or 8 meV in the second, and that gain is counted. One that runs out of steps may have up to 50 meV left. The size correction (after Kumagai and Oba) uses a static permittivity of 14.0 to 18.8 by axis.", "A limit is the Fermi level at which the first of these native defects costs nothing, and says nothing of whether a dopant dissolves or is shallow.", "The remaining notes are on the crystal's structure and ground state.", "The gap in r²SCAN is typically 20 to 30% too narrow, by our tests."], "caution": "Some of these results are doubtful; see the notes after them.", "structure": {"cell": {"a": 4.148, "c": 21.564}, "sites": [["Ba", "2a", 0, 0, 0], ["Ba", "4e", 0, 0, 0.1853], ["Sn", "4e", 0, 0, 0.4038], ["O", "2b", 0, 0, 0.5], ["O", "4e", 0, 0, 0.3084], ["O", "8g", 0, 0.5, 0.0952]], "relaxed_in": "r²SCAN", "starting_structure": "a calculated one from the Open Quantum Materials Database"}, "values": {"host_band_gap_eV": 3.54, "p_type_limit_above_valence_band_eV": 0.93, "n_type_limit_below_conduction_band_eV": -0.66, "growth_for_these_limits": "the best for each doping"}, "ground_state": {"method": "r²SCAN", "program": "our DFT code", "energy_above_hull_meV_per_atom": 0, "magnetic_order": "none"}, "notes_on_the_results": {"notes": ["Aligned by the mean electrostatic potential, HSE06's valence-band top lies 0.83 eV below r²SCAN's, and its conduction-band bottom 0.12 eV above r²SCAN's, whose gap is 2.59 eV with the supercell's settings. These values leave out spin–orbit coupling, which hardly changes the ground state's gap. The chemical potentials are bounded by the crystal's competing phases, calculated in our DFT code with r²SCAN at 0 K, and by O₂ at 1000 K and 1 bar, with free energies from CODATA and the NIST-JANAF tables. Any lower form of its own formula is ignored.", "p-type limit: 0.93 eV, counted from the valence-band top into the gap. With the Fermi level there, the O vacancy (2+) costs nothing. This is in the growth that favours p-type doping most, with chemical potentials, counted from the elements at 0 K, of −4.84 eV for Ba, −4.20 eV for Sn and −1.10 eV for O, in equilibrium with O₂ gas at 1000 K and 1 bar and solid Ba₂SnO₄ from the Materials Project.", "In that growth, with the Fermi level at the valence-band top, the formation energies, in the order in which the donors would pin it, are −1.86 eV for the O vacancy (2+), 0.30 eV for Sn on O (6+), 0.49 eV for interstitial Sn (4+), 0.78 eV for Sn on Ba (2+), 1.96 eV for Sn on O (5+, spin 1/2), 1.87 eV for Ba on O (4+), 2.52 eV for Sn on O (4+), 0.74 eV for the O vacancy (+, spin 1/2), 2.84 eV for interstitial Sn (3+, spin 1/2), 2.34 eV for interstitial Ba (2+), 3.87 eV for Ba on O (3+, spin 1/2), 5.16 eV for Sn on O (3+, spin 1/2), 4.69 eV for interstitial Sn (2+), 2.42 eV for Sn on Ba (+, spin 1/2), 6.16 eV for Ba on O (2+), 7.76 eV for Sn on O (2+), 6.27 eV for O on Sn (+, spin 3/2) and 10.24 eV for Sn on O (+, spin 1/2). Around the O vacancy (2+), its 2 nearest Sn (at first 2.07 Å away) move about 0.2 Å outwards.", "n-type limit: −0.66 eV, counted from the conduction-band bottom into the gap, and so inside the band. Only with the Fermi level there would the Ba vacancy (2−) cost nothing. This is in the growth that favours n-type doping most, with chemical potentials, counted from the elements at 0 K, of −2.74 eV for Ba, 0.00 eV for Sn and −3.20 eV for O, in equilibrium with elemental Sn and solid Ba₂SnO₄ from the Materials Project.", "In that growth, with the Fermi level at the conduction-band bottom, the formation energies, in the order in which the acceptors would pin it, are 1.31 eV for the Ba vacancy (2−), 2.98 eV for the Sn vacancy (4−), 2.60 eV for interstitial O (2−), 4.29 eV for the Sn vacancy (3−, spin 1/2), 6.11 eV for O on Sn (4−), 6.30 eV for O on Ba (4−), 4.18 eV for Ba on Sn (2−), 6.49 eV for O on Ba (3−, spin 1/2), 7.48 eV for O on Sn (3−, spin 1/2), 5.26 eV for O on Ba (2−), 3.44 eV for interstitial O (−, spin 1/2), 7.20 eV for Sn on O (2−), 9.83 eV for O on Sn (2−), 5.78 eV for Ba on Sn (−, spin 1/2), 6.62 eV for Sn on O (−, spin 1/2), 6.82 eV for O on Ba (−, spin 1/2) and 11.21 eV for O on Sn (−, spin 1/2). Where a defect costs more at a greater charge, by these energies it never takes that charge with the Fermi level in the gap. Around the Ba vacancy (2−), its 9 nearest O (at first 2.65 to 2.94 Å away) move about 0.15 Å outwards.", "HSE06 often falls short in a gap this wide. DD-RSH-CAM, a hybrid whose exact exchange follows the crystal's screening in r²SCAN, puts the band edges 4.8 eV apart, by our DFT code and without spin–orbit coupling. In oxides that is often 0.5 eV or more too wide. With its edges in place of HSE06's, the same defects would give a p-type limit of 1.83 eV and an n-type limit of −0.25 eV. In our tests on four oxides and nitrides, published n-type limits lay within about 0.2 eV of DD-RSH-CAM's, and three p-type ones between the two hybrids'.", "O on Ba (2+), O on Ba (+) and O on Sn (2+) are left out, since each doesn't hold that charge here, and takes electrons from the valence band or from distant atoms. O on Sn (6−), O on Sn (5−), Ba on O (2−), Ba on O (−), Sn on O (4−) and Sn on O (3−) are left out, since each doesn't hold that charge here, and gives electrons to the conduction band or to distant atoms. Whether a defect holds a charge was tested only in PBEsol or r²SCAN, so a state that is left out might be held with the Fermi level between r²SCAN's band edge and HSE06's. The n-type limit lies beyond r²SCAN's own band edge, so such a state could pin the Fermi level sooner. One of the runs for O on Ba (4−) gave no usable energy, so a cheaper form may have been missed."]}, "run_times": {"this_property": ["Our DFT code, r²SCAN single point (12 atoms, 64 k-points): 6 s on 4 vCPUs (Intel Xeon 6975P-C).", "Our DFT code, HSE06 single point with band energies (12 atoms, 64 k-points, bands at 1 k-point): 16 min on 16 vCPUs (Intel Xeon).", "Our DFT code, r²SCAN single point with band energies (12 atoms, 147 k-points, bands at 4 k-points): 6 s on 4 vCPUs (AMD EPYC).", "Our DFT code, r²SCAN DFPT Γ-point phonons, permittivity and Born charges with their ground state (12 atoms, 100 k-points, further k-points of its own for the field's response): 27 s on 16 vCPUs (AMD EPYC).", "pydefect, finite-size charge corrections, 140 runs: 1 to 4 s each on 4 vCPUs, summing to 4.9 min.", "Our DFT code, r²SCAN DFPT permittivity and Born charges with their ground state (12 atoms, 100 k-points, further k-points of its own for the field's response): 11 s on 16 vCPUs (AMD EPYC).", "Our DFT code, RPA@r²SCAN dielectric matrix at one q-point with its ground state (12 atoms, 9 k-points, 774 empty bands, 150 eV screening cutoff): 14 s on 16 vCPUs (AMD EPYC).", "Our DFT code, DD-RSH-CAM single point (12 atoms, 64 k-points): 15 min on 16 vCPUs (Intel Xeon).", "Our DFT code, DD-RSH-CAM's screened stand-in single point with band energies (12 atoms, 64 k-points, bands at 1 k-point): 15 min on 16 vCPUs (Intel Xeon).", "Its runs, timed or not, include those on the perfect crystal, and any on an element, but not those behind its hull of competing phases."]}}